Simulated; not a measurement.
{"material": "amorphous ScTaO₄ on SiGe", "family": "amorphous insulators on silicon, germanium and other cubic channels", "design": {"channel": "SiGe", "host": "Ta", "guest": "Sc", "share": 0.5, "nitrogen": 0}, "what": "one periodic stack of amorphous ScTaO₄ and SiGe(001), with two interfaces", "formula": "Sc20Ta20Ge44O96Si44", "method": "A stack is periodic, with two abrupt interfaces on SiGe(001), and has no native oxide, interlayer, hydrogen or fixed charge. The insulator has just enough extra anions to take the electrons of the faces' cut bonds. The channel is an unstrained, ordered cell of eight atoms, and not a random alloy. The insulator was melted and quenched between the faces by the learned potential PET-MAD, with every mass set to 25 u, under restraints that keep the channel whole, its back bonds free of anions, the anions apart and the film unpolarised. Then r²SCAN relaxed it for up to about eight steps at one k-point, with the channel's inner planes held, and lined up the two sides by the potentials at their atoms. The insulator's edges are medians over 6 cells of the glass alone, which PET-MAD quenched and r²SCAN relaxed. They are from PBE0 with 1/ε∞ of exact exchange, in one snapshot of PET-MAD's zero-point and 300 K vibrations. The channel's edges are HSE06's at r²SCAN's lattice, with the valence edge raised as spin–orbit coupling raises r²SCAN's. The code is our DFT code, but for the channel's lattice and spin–orbit shift and the glass's ε∞, which are VASP's.", "check_against_measurements": {"summary": "This method failed its check, against internal photoemission from one group on 12 channels and photoemission from seven groups on silicon. Between channels, a change in the insulator's conduction edge over the channel's valence edge was 0.68 eV off (root mean square), where 0.5 was allowed and predicting no change gives 0.70. A change of insulator was 0.69 eV off for electrons, against 0.64, and 0.87 for holes, against 0.92. Without silica, both were about twice as far off as predicting no change. Against internal photoemission, the conduction edges of insulators other than silica lay 0.5 eV too low on silicon, on average, and 0.5 eV too high on germanium. Barriers for holes were 0.7 eV too high on average, and Al₂O₃'s and HfO₂'s on silicon 0.9 to 2.3 eV too high. Nine of the alloy channels weren't compared, SiGe among them. The channel's gap, which the barrier for electrons subtracts, is unchecked, as are the density, the permittivity and the bonds.", "properties": {}}, "caveats": ["The potential feels no long-range field, and it sets where the ions near the interface end up, and so the interface's dipole. Melting eight pairs again in r²SCAN moved their mean barriers by up to 0.7 eV, and the standard errors leave that out.", "A stack has a gap if r²SCAN gives it over 0.3 eV at its one k-point. The others are averaged in, and the mean is unsound if they are the majority.", "By our own rule, a cell is partly crystallised if its cations' strongest Bragg peak is over half a perfect crystal's. Glassy ones have 0.15 to 0.4 of it, and some lie between.", "The hybrid's gaps of these glasses can miss those of real films by about 2 eV either way. Silica's is 9.9 eV against a measured 8.9 (Afanas'ev and Stesmans, 2000)."], "this_stack": {"electron_barrier_ev": 1.991, "hole_barrier_ev": 2.866, "r2scan_gap_at_one_k_point_ev": 0.887}, "mean_of_all_stacks": {"electron_barrier_ev": 1.382, "hole_barrier_ev": 3.479, "percent_with_a_gap": 90.0}, "partly_crystallised": false, "strongest_bragg_peak_of_the_cations": 0.244, "mean_atom_of_the_channel_faces": {"bonds_to_insulator_anions": 1.938, "bonds_to_insulator_cations": 0.0, "bonds_along_the_face": 0.0, "share_with_under_four_bonds": 0.125}, "largest_force_left_ev_angstrom": 0.179, "quench_ps": 13.8, "structure_from_learned_potential": {"lattice_angstrom": [[11.106, 0.0, 0.0], [0.0, 11.106, 0.0], [0.0, 0.0, 32.907]], "sites_fractional": [["Si", 0.9681, 0.9407, 0.4301], ["Ge", 0.2593, 0.264, 0.4142], ["Si", 0.0039, 0.4708, 0.4248], ["Ge", 0.283, 0.765, 0.4223], ["Si", 0.5043, 0.9824, 0.4292], ["Ge", 0.7788, 0.2836, 0.4199], ["Si", 0.5421, 0.5462, 0.4264], ["Ge", 0.7539, 0.7445, 0.4098], ["Si", 0.1178, 0.3719, 0.3749], ["Ge", 0.3932, 0.119, 0.3838], ["Si", 0.1214, 0.8704, 0.3841], ["Ge", 0.3974, 0.6278, 0.3787], ["Si", 0.6273, 0.392, 0.3818], ["Ge", 0.8897, 0.1155, 0.3864], ["Si", 0.6205, 0.8819, 0.3778], ["Ge", 0.8983, 0.6122, 0.3793], ["Si", 0.9989, 0.2405, 0.3373], ["Ge", 0.2477, 0.0017, 0.3409], ["Si", 0.0091, 0.7493, 0.3381], ["Ge", 0.2524, 0.5059, 0.3383], ["Si", 0.5085, 0.2556, 0.3401], ["Ge", 0.7518, 0.0088, 0.3392], ["Si", 0.506, 0.7555, 0.3354], ["Ge", 0.7525, 0.5047, 0.3371], ["Si", 0.1223, 0.125, 0.2953], ["Ge", 0.3778, 0.375, 0.2953], ["Si", 0.1223, 0.625, 0.2953], ["Ge", 0.3778, 0.875, 0.2953], ["Si", 0.6223, 0.125, 0.2953], ["Ge", 0.8778, 0.375, 0.2953], ["Si", 0.6223, 0.625, 0.2953], ["Ge", 0.8778, 0.875, 0.2953], ["Si", 0.0027, 0.0, 0.2531], ["Ge", 0.2472, 0.25, 0.2531], ["Si", 0.0027, 0.5, 0.2531], ["Ge", 0.2472, 0.75, 0.2531], ["Si", 0.5027, 0.0, 0.2531], ["Ge", 0.7472, 0.25, 0.2531], ["Si", 0.5027, 0.5, 0.2531], ["Ge", 0.7472, 0.75, 0.2531], ["Si", 0.1223, 0.375, 0.2109], ["Ge", 0.3778, 0.125, 0.2109], ["Si", 0.1223, 0.875, 0.2109], ["Ge", 0.3778, 0.625, 0.2109], ["Si", 0.6223, 0.375, 0.2109], ["Ge", 0.8778, 0.125, 0.2109], ["Si", 0.6223, 0.875, 0.2109], ["Ge", 0.8778, 0.625, 0.2109], ["Si", 0.0027, 0.25, 0.1687], ["Ge", 0.2472, 0.0, 0.1687], ["Si", 0.0027, 0.75, 0.1687], ["Ge", 0.2472, 0.5, 0.1687], ["Si", 0.5027, 0.25, 0.1687], ["Ge", 0.7472, 0.0, 0.1687], ["Si", 0.5027, 0.75, 0.1687], ["Ge", 0.7472, 0.5, 0.1687], ["Si", 0.1223, 0.125, 0.1266], ["Ge", 0.3778, 0.375, 0.1266], ["Si", 0.1223, 0.625, 0.1266], ["Ge", 0.3778, 0.875, 0.1266], ["Si", 0.6223, 0.125, 0.1266], ["Ge", 0.8778, 0.375, 0.1266], ["Si", 0.6223, 0.625, 0.1266], ["Ge", 0.8778, 0.875, 0.1266], ["Si", 0.0029, 0.0054, 0.0836], ["Ge", 0.2477, 0.2463, 0.0866], ["Si", 0.0044, 0.4969, 0.0817], ["Ge", 0.2481, 0.7489, 0.085], ["Si", 0.5115, 0.9951, 0.0864], ["Ge", 0.7413, 0.2536, 0.0827], ["Si", 0.5084, 0.5017, 0.0827], ["Ge", 0.7525, 0.7405, 0.0821], ["Si", 0.1318, 0.3658, 0.0417], ["Ge", 0.3923, 0.1308, 0.0496], ["Si", 0.1295, 0.8796, 0.0437], ["Ge", 0.3952, 0.6433, 0.0429], ["Si", 0.6226, 0.3792, 0.0365], ["Ge", 0.8752, 0.1328, 0.0417], ["Si", 0.6214, 0.8683, 0.0425], ["Ge", 0.8887, 0.6226, 0.0356], ["Si", 0.958, 0.2368, 0.9856], ["Ge", 0.2868, 0.99, 0.0068], ["Si", 0.9964, 0.7832, 0.0002], ["Ge", 0.264, 0.5047, 0.0103], ["Si", 0.4808, 0.258, 0.0008], ["Ge", 0.759, 0.983, 0.0031], ["Si", 0.4871, 0.7829, 0.9959], ["Ge", 0.7765, 0.4746, 0.9918], ["Sc", 0.9449, 0.9492, 0.9306], ["Ta", 0.6292, 0.3296, 0.5903], ["O", 0.205, 0.0961, 0.7164], ["O", 0.2748, 0.9578, 0.5323], ["O", 0.5145, 0.476, 0.6805], ["O", 0.0477, 0.9712, 0.5769], ["Ta", 0.3862, 0.2934, 0.7839], ["Sc", 0.5852, 0.8462, 0.6767], ["O", 0.3761, 0.0286, 0.6106], ["Sc", 0.6851, 0.8573, 0.7666], ["Sc", 0.5321, 0.3319, 0.8721], ["O", 0.3799, 0.2241, 0.9046], ["Ta", 0.3115, 0.7487, 0.6652], ["Sc", 0.5893, 0.5792, 0.6233], ["O", 0.6321, 0.2093, 0.6327], ["O", 0.2091, 0.5133, 0.8232], ["O", 0.3074, 0.4188, 0.6264], ["O", 0.0285, 0.9649, 0.4731], ["O", 0.7917, 0.715, 0.7855], ["Ta", 0.7086, 0.9244, 0.8932], ["O", 0.1908, 0.8195, 0.6323], ["O", 0.2955, 0.4619, 0.5365], ["Ta", 0.876, 0.0168, 0.8206], ["Ta", 0.3419, 0.3527, 0.576], ["Sc", 0.9475, 0.9477, 0.5276], ["O", 0.7112, 0.4378, 0.6226], ["O", 0.698, 0.3525, 0.879], ["O", 0.6195, 0.9051, 0.6146], ["Sc", 0.6119, 0.6215, 0.9118], ["O", 0.8317, 0.0777, 0.5094], ["Ta", 0.1625, 0.9065, 0.8598], ["Ta", 0.8594, 0.72, 0.8367], ["O", 0.3923, 0.7038, 0.8396], ["O", 0.4866, 0.507, 0.8914], ["O", 0.8944, 0.3841, 0.4403], ["O", 0.1906, 0.3159, 0.6885], ["O", 0.9786, 0.8667, 0.8357], ["O", 0.8783, 0.3546, 0.9748], ["O", 0.564, 0.2675, 0.7558], ["Sc", 0.4357, 0.0462, 0.9252], ["O", 0.957, 0.3486, 0.8583], ["Ta", 0.0816, 0.1774, 0.6829], ["O", 0.3246, 0.9374, 0.8819], ["O", 0.9918, 0.1294, 0.7333], ["O", 0.4545, 0.5151, 0.4628], ["O", 0.4584, 0.7219, 0.6401], ["Sc", 0.3811, 0.0713, 0.7028], ["Sc", 0.9953, 0.1924, 0.8839], ["O", 0.3655, 0.8734, 0.6977], ["O", 0.5614, 0.02, 0.8851], ["O", 0.9658, 0.3093, 0.6735], ["O", 0.224, 0.2568, 0.7952], ["Sc", 0.6172, 0.5858, 0.7159], ["O", 0.1476, 0.7471, 0.8795], ["O", 0.1674, 0.5899, 0.9786], ["O", 0.5346, 0.0277, 0.6702], ["Sc", 0.3646, 0.8437, 0.5051], ["O", 0.8013, 0.8497, 0.5355], ["O", 0.6992, 0.2714, 0.5423], ["O", 0.0519, 0.7837, 0.9533], ["O", 0.2875, 0.3301, 0.4593], ["O", 0.9316, 0.053, 0.6635], ["O", 0.3933, 0.8889, 0.4425], ["O", 0.5246, 0.8133, 0.5279], ["O", 0.658, 0.0315, 0.7411], ["Ta", 0.5829, 0.112, 0.7863], ["O", 0.4279, 0.417, 0.825], ["O", 0.5721, 0.0316, 0.4694], ["O", 0.0985, 0.284, 0.9984], ["O", 0.2541, 0.5435, 0.9041], ["Sc", 0.148, 0.1033, 0.7751], ["O", 0.1348, 0.285, 0.9115], ["O", 0.2865, 0.5917, 0.6863], ["O", 0.4023, 0.8981, 0.9774], ["Sc", 0.0483, 0.44, 0.8142], ["O", 0.9625, 0.1428, 0.9482], ["O", 0.6485, 0.6441, 0.4371], ["O", 0.7308, 0.9832, 0.9488], ["O", 0.5773, 0.7546, 0.7335], ["O", 0.6659, 0.6762, 0.5809], ["Sc", 0.4656, 0.8678, 0.8494], ["O", 0.6113, 0.0421, 0.5553], ["Ta", 0.3343, 0.4082, 0.6852], ["Ta", 0.6557, 0.8298, 0.5619], ["Sc", 0.2775, 0.5061, 0.4795], ["Sc", 0.8339, 0.4613, 0.8873], ["O", 0.7292, 0.4387, 0.7184], ["Sc", 0.8685, 0.7426, 0.6745], ["Ta", 0.2616, 0.2479, 0.9428], ["O", 0.0104, 0.1202, 0.8233], ["O", 0.4257, 0.2554, 0.6839], ["Ta", 0.3442, 0.5504, 0.8539], ["O", 0.4, 0.1195, 0.7615], ["O", 0.2735, 0.7064, 0.4729], ["O", 0.8509, 0.0486, 0.882], ["O", 0.9646, 0.5933, 0.8307], ["O", 0.1016, 0.5199, 0.4558], ["O", 0.7668, 0.2007, 0.7052], ["O", 0.2596, 0.0844, 0.9599], ["Ta", 0.12, 0.6338, 0.9239], ["O", 0.8442, 0.817, 0.9026], ["O", 0.5172, 0.1607, 0.9665], ["Ta", 0.8342, 0.0519, 0.7129], ["O", 0.5922, 0.7956, 0.8886], ["O", 0.8629, 0.9639, 0.7661], ["O", 0.8514, 0.8521, 0.4368], ["O", 0.4747, 0.2298, 0.5798], ["O", 0.1399, 0.0818, 0.6396], ["O", 0.7455, 0.8884, 0.8345], ["Ta", 0.6805, 0.1301, 0.5076], ["Ta", 0.0349, 0.9143, 0.6379], ["O", 0.3598, 0.4125, 0.7444], ["O", 0.0173, 0.8401, 0.6887], ["O", 0.3586, 0.3449, 0.982], ["O", 0.6953, 0.2378, 0.4626], ["O", 0.7644, 0.8879, 0.6968], ["O", 0.908, 0.8178, 0.6211], ["O", 0.9294, 0.5745, 0.6909], ["O", 0.5387, 0.9447, 0.8008], ["O", 0.7368, 0.122, 0.8125], ["O", 0.8968, 0.8923, 0.9913], ["O", 0.9878, 0.5478, 0.9151], ["O", 0.5104, 0.4518, 0.5829], ["O", 0.7504, 0.6173, 0.8667], ["O", 0.4919, 0.2048, 0.8275], ["Sc", 0.6113, 0.2975, 0.6956], ["O", 0.1997, 0.9586, 0.8078], ["Ta", 0.5349, 0.0662, 0.6119], ["O", 0.7366, 0.5231, 0.9428], ["Ta", 0.8993, 0.4239, 0.7097], ["O", 0.0867, 0.013, 0.8953], ["O", 0.6857, 0.6711, 0.6689], ["Sc", 0.2196, 0.0534, 0.5783], ["O", 0.9784, 0.4117, 0.7588], ["O", 0.5453, 0.6996, 0.9624], ["O", 0.2318, 0.2307, 0.569]]}, "structure_after_r2scan": {"lattice_angstrom": [[11.106, 0.0, 0.0], [0.0, 11.106, 0.0], [0.0, 0.0, 32.907]], "sites_fractional": [["Si", 0.9637, 0.9408, 0.4287], ["Ge", 0.2598, 0.2651, 0.4141], ["Si", 0.0009, 0.4689, 0.4231], ["Ge", 0.2784, 0.7662, 0.4206], ["Si", 0.4997, 0.9815, 0.4273], ["Ge", 0.7769, 0.2839, 0.4191], ["Si", 0.5381, 0.5463, 0.4256], ["Ge", 0.7499, 0.7436, 0.41], ["Si", 0.1161, 0.3687, 0.3744], ["Ge", 0.3932, 0.1211, 0.3831], ["Si", 0.1176, 0.8692, 0.3835], ["Ge", 0.3935, 0.6286, 0.3784], ["Si", 0.6273, 0.3916, 0.382], ["Ge", 0.8849, 0.1149, 0.3869], ["Si", 0.6186, 0.8787, 0.3775], ["Ge", 0.8947, 0.6135, 0.3798], ["Si", 0.9966, 0.238, 0.337], ["Ge", 0.247, 0.0013, 0.3407], ["Si", 0.0066, 0.7477, 0.3375], ["Ge", 0.251, 0.5032, 0.338], ["Si", 0.5086, 0.2567, 0.3394], ["Ge", 0.7499, 0.0064, 0.3388], ["Si", 0.5038, 0.7543, 0.3348], ["Ge", 0.7514, 0.504, 0.3369], ["Si", 0.1223, 0.125, 0.2953], ["Ge", 0.3778, 0.375, 0.2953], ["Si", 0.1223, 0.625, 0.2953], ["Ge", 0.3778, 0.875, 0.2953], ["Si", 0.6223, 0.125, 0.2953], ["Ge", 0.8778, 0.375, 0.2953], ["Si", 0.6223, 0.625, 0.2953], ["Ge", 0.8778, 0.875, 0.2953], ["Si", 0.0027, 0.0, 0.2531], ["Ge", 0.2472, 0.25, 0.2531], ["Si", 0.0027, 0.5, 0.2531], ["Ge", 0.2472, 0.75, 0.2531], ["Si", 0.5027, 0.0, 0.2531], ["Ge", 0.7472, 0.25, 0.2531], ["Si", 0.5027, 0.5, 0.2531], ["Ge", 0.7472, 0.75, 0.2531], ["Si", 0.1223, 0.375, 0.2109], ["Ge", 0.3778, 0.125, 0.2109], ["Si", 0.1223, 0.875, 0.2109], ["Ge", 0.3778, 0.625, 0.2109], ["Si", 0.6223, 0.375, 0.2109], ["Ge", 0.8778, 0.125, 0.2109], ["Si", 0.6223, 0.875, 0.2109], ["Ge", 0.8778, 0.625, 0.2109], ["Si", 0.0027, 0.25, 0.1687], ["Ge", 0.2472, 0.0, 0.1687], ["Si", 0.0027, 0.75, 0.1687], ["Ge", 0.2472, 0.5, 0.1687], ["Si", 0.5027, 0.25, 0.1687], ["Ge", 0.7472, 0.0, 0.1687], ["Si", 0.5027, 0.75, 0.1687], ["Ge", 0.7472, 0.5, 0.1687], ["Si", 0.1223, 0.125, 0.1266], ["Ge", 0.3778, 0.375, 0.1266], ["Si", 0.1223, 0.625, 0.1266], ["Ge", 0.3778, 0.875, 0.1266], ["Si", 0.6223, 0.125, 0.1266], ["Ge", 0.8778, 0.375, 0.1266], ["Si", 0.6223, 0.625, 0.1266], ["Ge", 0.8778, 0.875, 0.1266], ["Si", 0.0003, 0.0054, 0.0835], ["Ge", 0.244, 0.2514, 0.0862], ["Si", 0.0015, 0.4969, 0.0815], ["Ge", 0.2489, 0.7465, 0.084], ["Si", 0.5106, 0.9928, 0.088], ["Ge", 0.7422, 0.2532, 0.0847], ["Si", 0.5015, 0.5035, 0.081], ["Ge", 0.75, 0.7415, 0.0821], ["Si", 0.1315, 0.3748, 0.0403], ["Ge", 0.3891, 0.1258, 0.0528], ["Si", 0.1251, 0.8781, 0.0435], ["Ge", 0.3715, 0.6265, 0.0371], ["Si", 0.6216, 0.371, 0.039], ["Ge", 0.8672, 0.1295, 0.0421], ["Si", 0.6117, 0.8643, 0.043], ["Ge", 0.8848, 0.6242, 0.0355], ["Si", 0.9454, 0.2385, 0.9865], ["Ge", 0.2764, 0.9983, 0.0088], ["Si", 0.999, 0.7775, 0.9987], ["Ge", 0.2382, 0.5012, 0.9943], ["Si", 0.4922, 0.2357, 0.0035], ["Ge", 0.7538, 0.975, 0.0047], ["Si", 0.4686, 0.782, 0.9974], ["Ge", 0.767, 0.4745, 0.9955], ["Sc", 0.9259, 0.9508, 0.9317], ["Ta", 0.6182, 0.3326, 0.5876], ["O", 0.1898, 0.0979, 0.7165], ["O", 0.2632, 0.9617, 0.5305], ["O", 0.5029, 0.4746, 0.6789], ["O", 0.0366, 0.9755, 0.5756], ["Ta", 0.3746, 0.295, 0.7834], ["Sc", 0.5719, 0.8496, 0.6763], ["O", 0.3658, 0.031, 0.6083], ["Sc", 0.6605, 0.8525, 0.7716], ["Sc", 0.5119, 0.3323, 0.8732], ["O", 0.3737, 0.2398, 0.9106], ["Ta", 0.2988, 0.7494, 0.6642], ["Sc", 0.5766, 0.5824, 0.6204], ["O", 0.6182, 0.2142, 0.6308], ["O", 0.1901, 0.5062, 0.828], ["O", 0.2965, 0.4185, 0.6252], ["O", 0.0242, 0.9626, 0.4722], ["O", 0.7618, 0.7114, 0.7915], ["Ta", 0.6905, 0.9293, 0.8939], ["O", 0.1807, 0.8234, 0.6306], ["O", 0.2831, 0.4661, 0.5355], ["Ta", 0.859, 0.0213, 0.8207], ["Ta", 0.3305, 0.3555, 0.5742], ["Sc", 0.9382, 0.9495, 0.5256], ["O", 0.6999, 0.4426, 0.619], ["O", 0.6758, 0.349, 0.885], ["O", 0.6055, 0.9073, 0.6134], ["Sc", 0.5972, 0.624, 0.9132], ["O", 0.8261, 0.0822, 0.5068], ["Ta", 0.1431, 0.9132, 0.8597], ["Ta", 0.8394, 0.7232, 0.8412], ["O", 0.3725, 0.7068, 0.8394], ["O", 0.47, 0.5108, 0.8913], ["O", 0.8916, 0.3835, 0.4397], ["O", 0.1765, 0.3177, 0.6877], ["O", 0.9592, 0.8743, 0.8362], ["O", 0.8689, 0.3587, 0.9745], ["O", 0.5504, 0.2667, 0.7547], ["Sc", 0.4156, 0.0593, 0.9282], ["O", 0.9369, 0.3536, 0.8616], ["Ta", 0.0666, 0.1751, 0.6828], ["O", 0.3031, 0.9432, 0.8832], ["O", 0.9755, 0.126, 0.7331], ["O", 0.4508, 0.5152, 0.4622], ["O", 0.4448, 0.7233, 0.6386], ["Sc", 0.3661, 0.0725, 0.7014], ["Sc", 0.9857, 0.1964, 0.8858], ["O", 0.3556, 0.8722, 0.6969], ["O", 0.5409, 0.018, 0.8883], ["O", 0.9503, 0.309, 0.6761], ["O", 0.2151, 0.253, 0.7937], ["Sc", 0.6065, 0.5841, 0.7134], ["O", 0.1275, 0.7538, 0.8779], ["O", 0.1284, 0.6285, 0.9821], ["O", 0.5211, 0.0313, 0.6688], ["Sc", 0.3534, 0.8473, 0.5033], ["O", 0.7896, 0.8554, 0.5338], ["O", 0.6924, 0.2731, 0.5405], ["O", 0.0356, 0.8002, 0.9499], ["O", 0.2867, 0.3304, 0.4594], ["O", 0.9246, 0.0534, 0.6634], ["O", 0.3863, 0.8914, 0.4408], ["O", 0.5126, 0.8168, 0.5265], ["O", 0.6377, 0.0175, 0.7414], ["Ta", 0.5656, 0.1102, 0.7849], ["O", 0.4098, 0.4183, 0.825], ["O", 0.5667, 0.0296, 0.4679], ["O", 0.0848, 0.2814, 0.0007], ["O", 0.2416, 0.5618, 0.9064], ["Sc", 0.129, 0.1047, 0.7751], ["O", 0.1257, 0.2837, 0.9127], ["O", 0.2747, 0.5925, 0.6854], ["O", 0.3839, 0.8998, 0.9799], ["Sc", 0.0236, 0.4508, 0.8177], ["O", 0.9456, 0.1465, 0.9484], ["O", 0.6454, 0.6431, 0.437], ["O", 0.7289, 0.9785, 0.9498], ["O", 0.5685, 0.7526, 0.7321], ["O", 0.6548, 0.6828, 0.5797], ["Sc", 0.4446, 0.8712, 0.8524], ["O", 0.6049, 0.0433, 0.5542], ["Ta", 0.32, 0.4093, 0.6842], ["Ta", 0.6439, 0.8362, 0.5601], ["Sc", 0.2726, 0.5082, 0.4779], ["Sc", 0.813, 0.4537, 0.8951], ["O", 0.7175, 0.4351, 0.717], ["Sc", 0.8549, 0.7427, 0.6699], ["Ta", 0.2515, 0.275, 0.9484], ["O", 0.9937, 0.1256, 0.8233], ["O", 0.4111, 0.255, 0.683], ["Ta", 0.3286, 0.554, 0.8552], ["O", 0.3897, 0.1184, 0.7597], ["O", 0.2674, 0.7084, 0.4713], ["O", 0.83, 0.0518, 0.8815], ["O", 0.9556, 0.6108, 0.8308], ["O", 0.0987, 0.519, 0.4541], ["O", 0.7444, 0.1872, 0.7038], ["O", 0.2535, 0.1042, 0.9648], ["Ta", 0.1006, 0.645, 0.9234], ["O", 0.8257, 0.8152, 0.9014], ["O", 0.5277, 0.1369, 0.9696], ["Ta", 0.818, 0.0434, 0.7127], ["O", 0.5798, 0.7946, 0.8864], ["O", 0.8431, 0.9589, 0.7663], ["O", 0.8462, 0.8535, 0.4364], ["O", 0.4637, 0.2323, 0.5775], ["O", 0.131, 0.0828, 0.639], ["O", 0.729, 0.8953, 0.8356], ["Ta", 0.6738, 0.1323, 0.5056], ["Ta", 0.0245, 0.917, 0.6361], ["O", 0.3479, 0.4131, 0.7433], ["O", 0.0037, 0.8375, 0.686], ["O", 0.3815, 0.3206, 0.9884], ["O", 0.686, 0.2393, 0.4607], ["O", 0.7538, 0.8921, 0.6902], ["O", 0.8984, 0.8203, 0.6178], ["O", 0.9157, 0.5777, 0.6903], ["O", 0.5197, 0.9454, 0.8033], ["O", 0.7212, 0.1256, 0.8097], ["O", 0.8927, 0.8896, 0.9936], ["O", 0.9704, 0.5547, 0.9155], ["O", 0.4982, 0.4545, 0.5803], ["O", 0.7406, 0.6084, 0.871], ["O", 0.4785, 0.2047, 0.827], ["Sc", 0.5958, 0.2945, 0.6941], ["O", 0.1829, 0.9618, 0.8076], ["Ta", 0.5241, 0.0688, 0.6103], ["O", 0.7166, 0.5248, 0.9477], ["Ta", 0.8881, 0.4286, 0.7108], ["O", 0.0666, 0.0171, 0.8958], ["O", 0.672, 0.6719, 0.6666], ["Sc", 0.2085, 0.0562, 0.5765], ["O", 0.9608, 0.4191, 0.761], ["O", 0.5327, 0.7141, 0.9611], ["O", 0.2204, 0.2336, 0.5672]]}, "definitions": "The barrier for holes is the channel's valence edge less the insulator's, and that for electrons is the insulator's conduction edge less the channel's. By our own rule, the glass's valence edge passes over one filled level for every 20 anions, which in oxides usually puts it 0.2 to 0.7 eV under the highest, and with nitrogen can put it further. Its conduction edge passes over up to as many empty levels that are spread over fewer than ten atoms.", "run_times": ["r²SCAN and HSE06 on the channel's crystal in our DFT code (8 atoms): 40 s on 16 vCPUs (AMD EPYC).", "melt, quench and vibrations of the glass with PET-MAD, 6 runs (102 atoms): 1,487 to 1,581 s each on 4 vCPUs (AMD EPYC).", "r²SCAN relaxation of the glass in our DFT code, 6 runs (102 atoms): 207 to 460 s each on 16 vCPUs (AMD EPYC).", "levels of the glass in our DFT code, once with HSE06 and twice with dielectric-dependent PBE0, 6 runs (102 atoms): 228 to 411 s each on 16 vCPUs (AMD EPYC).", "melt and quench of the insulator on the channel with PET-MAD, 10 runs (224 atoms): 568 to 1,535 s each on 16 vCPUs (AMD EPYC, Intel Xeon).", "r²SCAN relaxation of the stack in our DFT code, 10 runs (224 atoms): 166 to 635 s each on 16 vCPUs (AMD EPYC, Intel Xeon)."]}